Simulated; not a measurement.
{"formula": "Hf7TiO16", "space_group": "P-1", "property": "spin–orbit splittings at the band edges", "method": {"name": "r²SCAN with spin–orbit coupling", "program": "dft", "known_error": "In our tests on 11 semiconductors with no atom heavier than tellurium, r²SCAN's split-off energies were typically 5% under the measured ones (in Carrier and Wei, arXiv:cond-mat/0403409), while its gaps are usually too narrow, and its spin splittings have had only one test against measurement (Sakano et al., arXiv:1205.3005)."}, "notes": ["The bands, and so the gap, were made self-consistent with spin–orbit coupling, with no atom moved.", "The crystal has an inversion, which with time reversal keeps every level twofold, so no band's spins are split.", "Coordinates of k are in the reciprocal axes of the conventional cell.", "The remaining notes are on the crystal's structure and ground state.", "In a wide-gap oxide of Ti, V, Nb, Ta, Mo or W, the gap in r²SCAN is typically 0 to 15% below the measured edge of absorption, by our tests."], "structure": {"cell": {"a": 8.411, "b": 8.476, "c": 9.424, "alpha": 111.07, "beta": 107.69, "gamma": 104.98}, "sites": [["Hf", "2i", 0.1209, 0.3688, 0.0363], ["Hf", "2i", 0.124, 0.8671, 0.5358], ["Hf", "2i", 0.1643, 0.1606, 0.2839], ["Hf", "2i", 0.3313, 0.8396, 0.2135], ["Hf", "2i", 0.3337, 0.3446, 0.7198], ["Hf", "2i", 0.3742, 0.1289, 0.9658], ["Hf", "2i", 0.3745, 0.6322, 0.4668], ["Ti", "2i", 0.1717, 0.6536, 0.778], ["O", "2i", 0.0878, 0.8821, 0.1413], ["O", "2i", 0.0891, 0.3914, 0.6436], ["O", "2i", 0.0993, 0.3963, 0.266], ["O", "2i", 0.1119, 0.9006, 0.7664], ["O", "2i", 0.1325, 0.0999, 0.4898], ["O", "2i", 0.1333, 0.595, 0.9847], ["O", "2i", 0.2387, 0.6975, 0.6185], ["O", "2i", 0.244, 0.2041, 0.1148], ["O", "2i", 0.2573, 0.7997, 0.391], ["O", "2i", 0.2608, 0.303, 0.8926], ["O", "2i", 0.3617, 0.8979, 0.0081], ["O", "2i", 0.3671, 0.4058, 0.5154], ["O", "2i", 0.3897, 0.1007, 0.7346], ["O", "2i", 0.3894, 0.6017, 0.2362], ["O", "2i", 0.4049, 0.6212, 0.8593], ["O", "2i", 0.4131, 0.1202, 0.3599]], "relaxed_in": "r²SCAN", "starting_structure": "an ordered model of a disordered alloy, made by putting other elements into a structure from the Materials Project or the Crystallography Open Database and relaxing it with the learned potential PET-OMat"}, "values": {"r²SCAN_gap_without_the_coupling_eV": 3.3, "r²SCAN_gap_with_the_coupling_eV": 3.3, "valence_top_at": "Γ", "conduction_bottom_at": "zone-boundary point k = (0, 0.5, −0.5)", "valence_spin_splitting_meV": 0, "valence_spin_splitting_coefficient_α_eV_Å": 0, "conduction_spin_splitting_meV": 0, "conduction_spin_splitting_coefficient_α_eV_Å": 0}, "ground_state": {"method": "r²SCAN", "program": "dft", "energy_above_hull_meV_per_atom": 16, "magnetic_order": "none"}, "notes_on_the_results": {"notes": ["Without the coupling, neither edge is a threefold level that lies clear of the other bands, so no split-off energy is given."]}, "run_times": {"this_property": ["r²SCAN+SOC single point with band energies (48 atoms, 3×3×3 k-mesh, with a search for the band edges over many further k-points): 90 s on 16 vCPUs (AMD EPYC)."]}}